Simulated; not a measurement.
{"formula": "ZrTiCS", "space_group": "P-3m1", "property": "plasma frequency and Fermi velocity", "method": {"name": "r²SCAN", "program": "The DFT code and BoltzTraP2 26.3.1", "known_error": "In our tests on 28 metals, its plasma frequencies missed the measured ones by 13% in the median and were mostly too high, most of all in the magnets Fe and FeSn, at 1.7 and 2.6 times the measured."}, "notes": ["BoltzTraP2 interpolated the bands from 4284 irreducible k-points. The sums over the Fermi surface are at 300 K, without spin–orbit coupling. The plasma frequency is Drude's, unscreened. All electrons are taken to have one mean free path λ, which isn't calculated. Correlations that make electrons heavier are left out."], "values": {"plasma_frequency_eV": 2.69, "rms_fermi_velocity_1e5_m_per_s": 4.78, "resistivity_times_mean_free_path_1e-16_ohm_m2": 34.9, "lowest_plasma_frequency_eV": 2.04, "highest_plasma_frequency_eV": 2.97, "resistivity_times_mean_free_path_along_best_axis_1e-16_ohm_m2": 29.1, "resistivity_times_mean_free_path_along_worst_axis_1e-16_ohm_m2": 57.3}, "structure": {"cell": {"a": 3.325, "c": 11.705}, "sites": [["Zr", "2d", "1/3", "2/3", 0.1075], ["Ti", "2d", "1/3", "2/3", 0.4082], ["C", "1a", 0, 0, 0], ["C", "1b", 0, 0, 0.5], ["S", "2d", "1/3", "2/3", 0.7348]], "relaxed_in": "r²SCAN", "starting_structure": "a calculated one from the Open Quantum Materials Database"}, "ground_state": {"method": "r²SCAN", "program": "dft", "energy_above_hull_meV_per_atom": 35, "magnetic_order": "none"}, "notes_on_the_results": {"notes": ["The plasma frequency is 2.97 eV in the ab plane and 2.04 along c, with a root mean square of 2.69. On their own k-mesh, these sums have 0.17 states per eV and atom at the Fermi level.", "The resistivity times λ is 29.1 × 10⁻¹⁶ Ω m² in the ab plane and 57.3 along c, with a harmonic mean of 34.9."]}, "run_times": {"this_property": ["r²SCAN single point with band energies (8 atoms, 576 k-points, bands at 88 k-points): 15 s on 4 vCPUs (Intel Xeon).", "r²SCAN single point with band energies, 9 runs (8 atoms, 576 k-points): from 5 s (bands at 320 k-points) to 31 s (bands at 2,142 k-points) on 16 vCPUs (Intel Xeon), summing to 2.4 min.", "BoltzTraP2, band interpolation and Boltzmann transport, 4 runs (8 atoms, 5 bands): from 3 s (88 irreducible k-points) to 11 s (1,517 irreducible k-points) on 4 vCPUs (AMD EPYC), summing to 21 s.", "BoltzTraP2, band interpolation and Boltzmann transport (8 atoms, 5 bands, 4,284 irreducible k-points): 67 s on 32 vCPUs (AMD EPYC).", "Together these used 77 vCPU-minutes."]}}